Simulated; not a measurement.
{"formula": "NdAu3Al7", "space_group": "R-3c", "property": "surface energy and work function", "of": {"face": "(0 0 0 1)", "terminations": ["Au3Al, with 3 Al at 1.13 Å beneath it as cut", "3 Al, with Nd at 0.62 Å beneath it as cut"]}, "method": {"name": "r²SCAN on a slab", "program": "our DFT code", "known_error": "In our r²SCAN tests, work functions were 0.2 eV too low on average and up to 0.7 (37 faces of 16 crystals), and five elements' mean surface energies within 21% of measurement; compounds' are untested."}, "notes": ["The surface stress is rough: in our test on one face of a metal, it went from 0.8 to 1.9 N/m with the mesh and the thickness.", "The cut breaks 15.8 Au–Al (2.58 to 2.67 Å), 10.5 Al–Al (2.88 to 2.90 Å), 10.5 Nd–Al (3.31 Å) and 5.3 Nd–Au (3.26 Å) bonds per nm², for the two new faces together.", "The slab's two sides differ, so its energy and stress are their means, and any pair of numbers is in the order of the terminations.", "The slab is bare and stoichiometric. A learned potential (PET-OMat) chose its cut and starting positions, from which r²SCAN relaxed it, with its middle held. A reconstruction may have been missed, and no other thickness was tried.", "The values leave out spin–orbit coupling.", "The remaining notes are on the crystal's structure and ground state.", "Nd is calculated as trivalent, with its 4f electrons held in the core, so their moment and levels are left out. Its PAW file is pslibrary's, regenerated with an added f projector that was set by agreement with VASP.", "The ground state's values with spin–orbit coupling are our DFT code's without it, plus the changes that VASP finds in r²SCAN, since our DFT code can't add it with our PAW files that hold 4f electrons in the core."], "structure": {"cell": {"a": 8.111, "c": 21.089}, "sites": [["Nd", "6b", 0, 0, 0], ["Au", "18e", 0.3225, 0, 0.25], ["Al", "6a", 0, 0, 0.25], ["Al", "36f", 0.0099, 0.2041, 0.1371]], "relaxed_in": "r²SCAN", "starting_structure": "a measured one from the Crystallography Open Database", "slab": {"atoms": 44, "thickness_A": 14.1, "surface_cell": {"a": 8.11, "b": 8.11, "gamma": 120.0}}}, "values": {"mean_surface_energy_J_per_m2": 1.6, "work_function_eV": [4.6, 3.67], "mean_tensile_surface_stress_averaged_over_directions_N_per_m": 0.4, "outer_atoms_move_out_from_slab_middle_A": [{"Au": -0.18, "Al": -0.04}, {"Al": -0.3}]}, "ground_state": {"method": "r²SCAN", "program": "our DFT code", "energy_above_hull_meV_per_atom": 14, "magnetic_order_without_4f_moments": "none"}, "notes_on_the_results": {"notes": ["Relaxing forms new Al–Al bonds of 2.65 Å in place of severed ones.", "Another cut of this face gives 1.61 J/m², as the mean of its two sides.", "Another cut of this face gives 1.64 J/m²."]}, "run_times": {"this_property": ["The learned potential PET-OMat, first guess at the structure, which DFT may not use (22 atoms): 8 s on 4 vCPUs (AMD EPYC).", "The learned potential PET-OMat, screening and relaxations of candidate slabs, 4 runs (at most 112 atoms): from 1.7 min (1 face) to 6.4 min (14 faces) on 16 vCPUs (AMD EPYC), summing to 13 min.", "Our DFT code, r²SCAN relaxation in a fixed cell, 8 runs (cell with vacuum): from 37 s (44 atoms, 25 k-points, 6 steps) to 6.2 min (88 atoms, 15 k-points, 10 steps) on 16 vCPUs (AMD EPYC), summing to 22 min.", "Our DFT code, r²SCAN single point, 14 runs: from 34 s (22 atoms, 490 k-points) to 4.5 min (88 atoms, 28 k-points, cell with vacuum) on 16 vCPUs (AMD EPYC), summing to 28 min.", "Together these used 17 vCPU-hours.", "These runs were for 8 cuts of its faces together."]}}